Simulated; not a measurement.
{"material": "amorphous Ga₅₉Al₂₃W₁₃Sn₅ oxide", "family": "amorphous oxide semiconductors", "design": {"base": "Ga", "second": "W", "second_percent": 13, "third": "Sn", "third_percent": 5, "fourth": "Al", "fourth_percent": 23}, "nominal_atomic_percent": {"Al": 8.46, "Ga": 21.69, "O": 63.24, "Sn": 1.84, "W": 4.78}, "method": "One cell of this glass, which learned potentials quenched from the melt and DFT then relaxed. One cell's values scatter about the glass's. Springs kept the hot anions from pairing. So fast a quench leaves more disorder than a real glass has, and the composition may really crystallise or unmix. VASP then calculated the cells in r²SCAN+rVV10 at one k-point, without spin. A cell counts as relaxed if no force is over 0.15 eV/Å. A learned potential proposes how the ions follow a strain or a field, and directions in which it slides are pinned. That can leave one cell's modulus a fifth too high. The moduli are Voigt's averages, an upper bound. Neighbours are counted within 1.32 times the cation's usual distance to its three nearest anions, and their means are over the cations. The mean bond length averages each kind of bond's median. The formation energy is from the elements' crystals and molecules, whose runs had their own cutoff and k-meshes, with no correction. The electrons' responses are plain r²SCAN's. The spectrum is of independent electrons on a finer mesh, with the empty bands raised by HSE06's shift. Tauc's line is fitted where α is 30,000 to 200,000 per cm, and no gap is given where it ends well below the cells' lowest transitions. The index is at 633 nm, from ε∞ in a finite field, with that spectrum's dispersion.", "check_against_measurements": {"summary": "Against measurements on dense films and bulk glasses of oxides and oxynitrides, this method's mean error, and its root-mean-square error in a change, were: density 1% low and 5% (45 cases); Young's modulus 18% low and 21% (29 cases); index 1% high and 3% (34 cases); dielectric constant κ 3% low and 37% (76 cases); Tauc gap 13% low and 23% (31 cases, and 1 with no value). Over amorphous materials of all sorts, they were 1% high and 2% for 50 bond lengths, and 1% high and 13% for 53 coordination numbers. No formation energy or thermal conductivity was compared.", "properties": {"density": {"bar": "met", "least_change_taken_as_resolved": "12%"}, "Young's modulus": {"bar": "missed, with an error in a change of 21% (23% among films), against a bar of 11% and 64% for predicting no change", "least_change_taken_as_resolved": "26%"}, "refractive index": {"bar": "missed, with an error in a change of 4.1% among films, against a bar of 3.5% and 19% for predicting no change", "least_change_taken_as_resolved": "7%"}, "dielectric constant κ": {"bar": "missed, with an error in a change of 37% (45% among films), against a bar of 15% and 90% for predicting no change", "least_change_taken_as_resolved": "57%"}, "mean bond length": {"bar": "missed, with an error in a change of 2.7% among films, against a bar of 2% and 22% for predicting no change", "least_change_taken_as_resolved": "4%"}, "mean coordination number": {"bar": "missed, with an error in a change of 13% (15% among films), against a bar of 10% and 69% for predicting no change", "least_change_taken_as_resolved": "17%"}}}, "atoms_in_the_cell": {"Al": 8, "Ga": 22, "O": 64, "Sn": 2, "W": 5}, "density_g_per_cm3": 5.135, "youngs_modulus_gpa": 92.84, "mean_coordination": 4.595, "mean_bond_length_angstrom": 1.862, "formation_energy_ev_per_atom": -2.26, "static_dielectric_constant": 10.373, "refractive_index": 1.858, "bulk_modulus_gpa": 71.847, "shear_modulus_gpa": 36.135, "electronic_dielectric_constant": 3.342, "hse06_gap_between_levels_at_gamma_ev": 4.383, "failures": [], "structure_from_the_learned_potential": {"cubic_cell_side_angstrom": 10.877, "positions_angstrom": {"Al": [[1.085, 8.729, 2.933], [4.98, 10.21, 2.732], [1.13, 1.841, 10.259], [2.706, 3.901, 6.416], [4.821, 9.141, 10.553], [3.98, 4.332, 3.676], [7.132, 10.216, 8.599], [7.26, 8.807, 6.422]], "Ga": [[2.192, 10.427, 9.324], [7.288, 7.283, 9.276], [5.189, 4.066, 8.395], [9.356, 1.016, 5.0], [4.227, 6.521, 10.236], [2.293, 6.946, 7.448], [8.047, 9.94, 3.096], [1.315, 5.892, 3.343], [2.174, 4.537, 9.155], [3.544, 1.098, 1.224], [6.403, 0.668, 0.571], [5.365, 3.914, 0.84], [10.177, 5.175, 0.781], [4.046, 1.407, 5.011], [2.092, 3.895, 1.601], [7.98, 3.308, 10.27], [4.218, 7.294, 2.691], [8.038, 2.231, 7.646], [7.317, 5.787, 6.595], [1.283, 0.977, 3.243], [4.625, 6.558, 5.886], [4.146, 9.751, 7.281]], "O": [[4.376, 10.281, 1.048], [7.92, 1.631, 0.275], [4.862, 8.741, 3.549], [1.512, 2.611, 6.49], [9.211, 9.502, 10.46], [4.673, 4.744, 10.102], [8.124, 10.551, 4.778], [10.046, 6.035, 10.099], [5.946, 6.265, 2.13], [1.045, 9.451, 10.338], [10.7, 8.325, 1.707], [6.615, 10.66, 2.216], [7.72, 5.703, 8.485], [3.797, 3.263, 5.159], [6.445, 7.322, 5.945], [0.902, 5.33, 1.601], [4.378, 6.013, 4.121], [7.767, 7.392, 0.185], [10.456, 1.666, 3.516], [9.31, 5.98, 6.569], [9.159, 3.319, 8.755], [7.849, 8.624, 8.171], [3.825, 9.616, 9.154], [2.802, 5.658, 6.232], [3.657, 0.609, 6.66], [3.403, 3.634, 8.058], [5.494, 5.242, 7.014], [2.684, 6.367, 9.197], [3.863, 4.459, 1.779], [7.918, 8.11, 2.905], [2.074, 0.707, 4.85], [2.126, 2.08, 1.997], [1.623, 3.528, 10.587], [5.983, 1.821, 5.303], [7.071, 4.46, 0.498], [5.507, 7.668, 9.544], [10.809, 0.947, 0.38], [5.646, 3.587, 3.296], [1.892, 10.013, 7.49], [1.385, 10.302, 2.291], [0.339, 8.703, 4.542], [2.626, 0.947, 10.5], [8.016, 2.301, 3.152], [2.268, 7.433, 3.005], [8.855, 8.36, 5.721], [0.585, 7.573, 7.083], [10.76, 6.155, 4.435], [9.697, 3.421, 0.598], [7.341, 4.631, 5.119], [0.856, 4.849, 7.92], [6.025, 9.931, 7.118], [10.68, 0.409, 6.139], [8.481, 2.417, 5.847], [6.281, 10.219, 10.151], [8.207, 0.558, 8.153], [4.109, 7.7, 0.766], [9.368, 10.638, 2.036], [3.705, 7.998, 6.745], [5.117, 2.039, 0.719], [8.968, 5.613, 2.171], [6.606, 2.946, 8.713], [1.06, 1.207, 8.6], [4.199, 0.795, 3.261], [2.155, 4.329, 3.581]], "Sn": [[9.402, 1.783, 1.699], [9.831, 5.186, 8.355]], "W": [[10.396, 7.478, 5.636], [6.949, 3.023, 4.413], [1.45, 0.802, 6.705], [7.615, 6.729, 1.813], [10.555, 9.788, 0.589]]}}, "structure_relaxed_by_dft": {"cubic_cell_side_angstrom": 10.832, "positions_angstrom": {"Al": [[1.129, 8.687, 2.949], [4.952, 10.202, 2.729], [1.064, 1.826, 10.227], [2.597, 3.928, 6.427], [4.828, 9.128, 10.483], [3.936, 4.314, 3.687], [7.145, 10.204, 8.521], [7.289, 8.919, 6.223]], "Ga": [[2.149, 10.384, 9.285], [7.296, 7.326, 9.144], [5.172, 4.075, 8.363], [9.231, 0.947, 5.0], [4.248, 6.526, 10.178], [2.308, 6.991, 7.43], [7.956, 9.793, 3.091], [1.358, 5.878, 3.327], [2.167, 4.536, 9.139], [3.507, 1.122, 1.223], [6.346, 0.676, 0.564], [5.356, 3.944, 0.904], [10.181, 5.158, 0.774], [3.968, 1.424, 5.025], [2.058, 3.877, 1.598], [7.981, 3.315, 10.249], [4.259, 7.264, 2.673], [8.019, 2.252, 7.636], [7.309, 5.833, 6.534], [1.247, 0.958, 3.251], [4.624, 6.578, 5.861], [4.181, 9.756, 7.263]], "O": [[4.4, 10.284, 1.023], [7.878, 1.638, 0.292], [4.885, 8.728, 3.547], [1.469, 2.564, 6.433], [9.139, 9.391, 10.481], [4.704, 4.749, 10.086], [7.948, 10.377, 4.842], [10.138, 5.995, 10.022], [5.854, 6.16, 2.048], [1.024, 9.38, 10.315], [10.673, 8.239, 1.763], [6.59, 10.656, 2.235], [7.743, 5.708, 8.425], [3.74, 3.283, 5.187], [6.437, 7.378, 5.883], [0.954, 5.375, 1.567], [4.378, 5.985, 4.111], [7.771, 7.24, 0.107], [10.363, 1.62, 3.548], [9.302, 5.911, 6.488], [9.163, 3.323, 8.731], [7.882, 8.65, 8.02], [3.804, 9.606, 9.116], [2.785, 5.684, 6.207], [3.588, 0.634, 6.695], [3.388, 3.634, 8.03], [5.493, 5.293, 7.018], [2.679, 6.366, 9.172], [3.812, 4.466, 1.79], [7.801, 7.99, 2.779], [2.046, 0.622, 4.842], [2.055, 2.066, 1.995], [1.59, 3.508, 10.547], [5.901, 1.814, 5.325], [7.099, 4.475, 0.571], [5.509, 7.679, 9.441], [10.729, 0.894, 0.404], [5.581, 3.542, 3.267], [1.807, 9.935, 7.465], [1.365, 10.251, 2.264], [0.472, 8.653, 4.589], [2.574, 0.947, 10.466], [7.942, 2.236, 3.159], [2.324, 7.412, 2.979], [8.842, 8.237, 5.557], [0.548, 7.502, 7.139], [10.745, 6.11, 4.396], [9.707, 3.38, 0.623], [7.273, 4.617, 5.087], [0.889, 4.743, 7.831], [6.032, 9.97, 7.06], [10.563, 0.343, 6.113], [8.404, 2.393, 5.815], [6.29, 10.189, 10.076], [8.254, 0.58, 8.126], [4.146, 7.724, 0.746], [9.318, 10.542, 2.104], [3.702, 8.03, 6.702], [5.08, 2.075, 0.711], [8.977, 5.548, 2.182], [6.597, 2.956, 8.712], [0.996, 1.199, 8.569], [4.141, 0.818, 3.252], [2.114, 4.273, 3.59]], "Sn": [[9.341, 1.74, 1.718], [9.836, 5.178, 8.281]], "W": [[10.403, 7.416, 5.612], [6.882, 2.996, 4.412], [1.385, 0.761, 6.683], [7.56, 6.557, 1.718], [10.504, 9.698, 0.637]]}}, "run_times": ["melt and quench on the learned potential PET-MAD-S 1.6 (with VASP's single points, to correct its pressure), 6 runs (97 to 101 atoms): 1,583 to 5,340 s each on 16 vCPUs (AMD EPYC, Intel Xeon).", "r²SCAN+rVV10 relaxation in VASP, 6 runs (97 to 101 atoms): 800 to 1,740 s each on 16 vCPUs (AMD EPYC, Intel Xeon).", "r²SCAN response to a field in VASP, 4 runs (97 to 101 atoms): 1,374 to 4,107 s each on 16 vCPUs (AMD EPYC, Intel Xeon).", "r²SCAN+rVV10 force constants in VASP, 4 runs (97 to 101 atoms): 1,014 to 1,884 s each on 16 vCPUs (AMD EPYC, Intel Xeon).", "r²SCAN+rVV10 elastic constants in VASP, 6 runs (97 to 101 atoms): 1,855 to 2,803 s each on 16 vCPUs (AMD EPYC).", "HSE06 levels in VASP, 4 runs (97 to 101 atoms): 244 to 358 s each on 16 vCPUs (AMD EPYC, Intel Xeon).", "r²SCAN optical spectrum in VASP, 4 runs (97 to 101 atoms): 1,705 to 2,801 s each on 16 vCPUs (AMD EPYC, Intel Xeon)."]}